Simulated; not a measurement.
{"formula": "C4H6CuO6", "space_group": "P2_1/c", "property": "effective masses", "method": {"name": "r²SCAN+rVV10 without spin–orbit coupling or phonons, as the bare bands' conductivity masses, averaged over each edge's carriers at 300 K", "program": "The DFT code and BoltzTraP2 26.3.1", "known_error": "We have no test on magnets or on bands as narrow as its electrons' and holes', whose masses depend strongly on the functional, and whose real carriers often hop as small polarons."}, "notes": ["The layers lie in the bc plane.", "A carrier's mass is the harmonic mean over directions.", "The distance to the next band is the least at one k-point, among the states within 0.1 eV of the edge.", "A density-of-states mass is that of one band with both spins which would hold as many carriers.", "The moments are held in their order, which a real crystal may have lost at 300 K. Another order, even of nearly the same energy, can halve or double a heavy mass.", "Coordinates of k are in the reciprocal axes of the conventional cell.", "The remaining notes are on the crystal's structure and ground state.", "r²SCAN binds monovalent Cu in oxides too weakly against divalent Cu and the metal, by about 0.1 eV for each Cu atom in our test against measurement. So it makes Cu₂O unstable against CuO and Cu, though the real one is stable.", "Without a U, the gap in r²SCAN+rVV10 of a compound with moments on an open d shell can be several times too narrow.", "r²SCAN+rVV10 can choose the wrong magnetic order, or give one to a crystal that really has none."], "caution": "Some of these results are doubtful; see the notes after them.", "values": {"electron_mass_mₑ": 17, "electron_masses_by_direction_mₑ": {"at 11° from the normal to the ab plane": 12, "along b": 20, "at 11° from a": 22}, "electron_mass_within_layers_mₑ": 17, "electron_density_of_states_mass_mₑ": 11, "effective_density_of_conduction_states_at_300_K_per_cm3": 9.3e+20, "conduction_bottom_at": "Γ", "distance_to_the_next_conduction_band_of_its_spin_eV": 0.0, "distance_to_the_conduction_bottom_of_the_other_spin_eV": 2.78, "hole_mass_mₑ": 9.1, "hole_masses_by_direction_mₑ": {"at 10° from c": 5.6, "along b": 10, "at 10° from the normal to the bc plane": 20}, "hole_mass_within_layers_mₑ": 7.2, "hole_density_of_states_mass_mₑ": 8.3, "effective_density_of_valence_states_at_300_K_per_cm3": 6e+20, "valence_top_at": "near k = (0, 0.32, 0)", "distance_to_the_next_valence_band_of_its_spin_eV": 0.0, "distance_to_the_valence_top_of_the_other_spin_eV": 0.08}, "structure": {"cell": {"a": 5.1, "b": 6.603, "c": 9.568, "beta": 112.81}, "sites": [["Cu", "2a", 0, 0, 0], ["H", "4e", 0.199, -0.0087, 0.4196], ["H", "4e", 0.3284, 0.195, 0.3418], ["H", "4e", 0.459, 0.1964, 0.0821], ["C", "4e", 0.1172, 0.7059, 0.2085], ["C", "4e", 0.184, 0.1543, 0.3971], ["O", "4e", 0.2265, 0.6181, 0.3338], ["O", "4e", 0.2483, 0.66, 0.6651], ["O", "4e", 0.2512, 0.2366, 0.0357]], "relaxed_in": "r²SCAN+rVV10", "starting_structure": "a measured one from the Crystallography Open Database"}, "ground_state": {"method": "r²SCAN+rVV10", "program": "dft", "energy_above_hull_meV_per_atom": 152, "magnetic_order": "ferromagnetic", "kind_of_order_is_decided_in_this_method": false}, "notes_on_the_results": {"notes": ["The conduction band comes within 0.02 eV of its bottom at a point near k = (0, 0.32, 0) too.", "HSE06 puts the valence top at zone-boundary point k = (0.5, 0, 0), so the holes' masses may differ from these.", "The gap of these bands, 1.72 eV, is well under HSE06's, 4.25, but HSE06 can overstate the gaps of such compounds, so either may be the nearer.", "The remaining notes are on the crystal's structure and ground state.", "Its volume ends 10% smaller and its cell's b ends 10% shorter than in the measured structure from which it began. The calculation leaves out thermal and zero-point expansion.", "The magnetic order is undecided, since the lowest states are too close to rank with confidence.", "The gap depends on the order: in r²SCAN+rVV10 and on the same k-points, another state, with opposed spins and no net moment, has a gap that is 0.06 eV wider."]}, "run_times": {"this_property": ["r²SCAN+rVV10 single point with band energies, 6 runs (34 atoms, 160 k-points, spin-polarised): from 24 s (bands at 2 k-points) to 75 s (bands at 320 k-points) on 16 vCPUs (AMD EPYC), summing to 5.1 min.", "BoltzTraP2, band interpolation and Boltzmann transport (34 atoms, 6 bands, 572 irreducible k-points): 6 s on 4 vCPUs (Intel Xeon).", "Together these used 83 vCPU-minutes."]}}